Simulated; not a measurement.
{"formula": "Zr5Ru4Al", "space_group": "P4/mmm", "property": "plasma frequency and Fermi velocity", "method": {"name": "r²SCAN", "program": "The DFT code and BoltzTraP2 26.3.1", "known_error": "In our tests on 28 metals, its plasma frequencies missed the measured ones by 13% in the median and were mostly too high, most of all in the magnets Fe and FeSn, at 1.7 and 2.6 times the measured."}, "notes": ["BoltzTraP2 interpolated the bands from 768 irreducible k-points. The sums over the Fermi surface are at 300 K, without spin–orbit coupling. The plasma frequency is Drude's, unscreened. All electrons are taken to have one mean free path λ, which isn't calculated. Correlations that make electrons heavier are left out."], "structure": {"cell": {"a": 3.26, "c": 16.661}, "sites": [["Zr", "1a", 0, 0, 0], ["Zr", "2g", 0, 0, 0.1951], ["Zr", "2g", 0, 0, 0.3889], ["Ru", "2h", 0.5, 0.5, 0.0974], ["Ru", "2h", 0.5, 0.5, 0.2924], ["Al", "1d", 0.5, 0.5, 0.5]], "relaxed_in": "r²SCAN", "starting_structure": "a calculated one from the Alexandria database"}, "values": {"plasma_frequency_eV": 2.43, "rms_fermi_velocity_1e5_m_per_s": 2.96, "resistivity_times_mean_free_path_1e-16_ohm_m2": 27.4, "lowest_plasma_frequency_eV": 1.78, "highest_plasma_frequency_eV": 2.7, "resistivity_times_mean_free_path_along_best_axis_1e-16_ohm_m2": 23.9, "resistivity_times_mean_free_path_along_worst_axis_1e-16_ohm_m2": 38.9}, "ground_state": {"method": "r²SCAN", "program": "dft", "energy_above_hull_meV_per_atom": 53, "magnetic_order": "none"}, "notes_on_the_results": {"notes": ["The plasma frequency is 2.70 eV in the ab plane and 1.78 along c, with a root mean square of 2.43. On their own k-mesh, these sums have 0.46 states per eV and atom at the Fermi level.", "The resistivity times λ is 23.9 × 10⁻¹⁶ Ω m² in the ab plane and 38.9 along c, with a harmonic mean of 27.4."]}, "run_times": {"this_property": ["r²SCAN single point with band energies (10 atoms, 288 k-points, bands at 56 k-points): 13 s on 4 vCPUs (AMD EPYC).", "r²SCAN single point with band energies, 6 runs (10 atoms, 288 k-points): from 7 s (bands at 128 k-points) to 20 s (bands at 768 k-points) on 16 vCPUs (AMD EPYC), summing to 83 s.", "BoltzTraP2, band interpolation and Boltzmann transport, 4 runs (10 atoms): from 3 s (9 bands, 56 irreducible k-points) to 7 s (10 bands, 768 irreducible k-points) on 4 vCPUs (AMD EPYC), summing to 17 s.", "Together these used 24 vCPU-minutes."]}}